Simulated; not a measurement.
{"formula": "YbS", "space_group": "Fm-3m", "property": "the electronic and static permittivities, Born charges and optical vibrations at Γ", "method": {"name": "the dielectric response, starting from the crystal as relaxed in PBE0", "program": "our DFT code", "run_in": "PBE0", "as_run": ["Our DFT code calculated the response to a field and the vibrations at Γ by perturbation theory in PBE0, for the relaxed crystal."], "by_quantity": ["birefringence: PBE0, of the electrons alone, at long wavelengths; in size", "refractive index: PBE0, of the electrons alone, at long wavelengths"], "in_general": "Perturbation theory gives the electronic permittivity and, except in most magnets, the Born charges. Where it can't take the ground state's functional, another stands in. Harmonic vibrations give the ions' part. Against measurements, r²SCAN's electronic permittivity was typically 5% off (HSE06's 2%), at worst 31% high or 66% low, and the top frequency 3%. Across 120 crystals, r²SCAN's static permittivity was typically 4% off below 20, and 21% above. Our DFT code gives the electrons' response and force constants. A repeat uses VASP. Our own scripts take slopes where runs give only forces or Berry phases, impose symmetry and sum rules, find the modes, and apply Gonze and Lee's formulas."}, "notes": ["Our DFT code calculated the response to a field and the vibrations at Γ by perturbation theory in PBE0, for the relaxed crystal."], "structure": {"cell": {"a": 5.708}, "sites": [["Yb", "4a", 0, 0, 0], ["S", "4b", 0.5, 0.5, 0.5]], "relaxed_in": "PBE0", "starting_structure": "a measured one from the Crystallography Open Database"}, "values": {"electronic_permittivity": 6.03, "static_permittivity": 12.8, "refractive_index": 2.457, "birefringence": 0, "lowest_optical_vibration_at_Γ_in_cm⁻¹": 185, "highest_vibration_at_Γ_without_the_longitudinal_shift_in_cm⁻¹": 185, "highest_vibration_at_Γ_with_the_longitudinal_shift_in_cm⁻¹": 269}, "notes_on_the_results": {"notes": ["Electronic permittivity ε∞, with the ions held: 6.03. Well below the gap and above the vibrations, the mean gives a refractive index of 2.457.", "Born charges in e, as means over directions: Yb +2.43, S −2.43.", "Static permittivity, with the ions free and the cell held: 12.8. The ions' part comes from the vibration at 185 cm⁻¹, whose kinetic energy is 84% S and 16% Yb.", "Optical vibrations at Γ, without the longitudinal shift, in cm⁻¹: 185* (×3). Those marked * are infrared-active. With the field that a long polar wave brings, the highest frequency in any direction is 269 cm⁻¹."]}, "run_times": {"this_calculation": ["Our DFT code, PBE0 DFPT Γ-point phonons with their ground state (2 atoms, 9×9×9 k-mesh): 61 s on 16 vCPUs (Intel Xeon).", "Our DFT code, PBE0 single point (2 atoms, 6×6×6 k-mesh): 7 s on 16 vCPUs (Intel Xeon).", "Our DFT code, PBE0 DFPT permittivity and Born charges with their ground state, 2 runs (2 atoms): 55 s (6×6×6 k-mesh) and 3.5 min (9×9×9 k-mesh) on 16 vCPUs (Intel Xeon).", "Together these used 89 vCPU-minutes."]}}